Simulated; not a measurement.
{"formula": "LaH2I", "space_group": "R-3m", "property": "refractive index and optical absorption", "method": {"name": "r²SCAN+rVV10 by independent particles, moved to HSE06's gap, without excitons, local fields, phonons or spin–orbit coupling", "program": "dft", "known_error": "In our tests on 54 crystals with direct gaps over 1.2 eV, it missed the refractive index measured below the gap by 3% on average, while Abbe numbers were about a quarter too high, and absorption near the edge was often only half the measured."}, "notes": ["Local fields would lower the index and the absorption most for light polarised perpendicular to its layers. In our tests on four layered semiconductors, that index less the one within the layers was 0.2 to 0.6 too high, so a large birefringence may be half the real one, and a small one many times too small or of the wrong sign. If p, d or f levels of I form a band edge, spin–orbit coupling mixes them, which can brighten a weak or forbidden transition, though not one that parity forbids. r²SCAN+rVV10 misplaces the f levels of La, so the transitions from or to them are unreliable.", "The onsets share the error of HSE06's gap. In our tests on 150 semiconductors to which it gave 1 to 4 eV, HSE06 missed the measured gap by 0.3 eV on average, and was up to about 1 eV too narrow in ionic ones.", "Coordinates of k are in the reciprocal axes of the conventional cell.", "The remaining notes are on the crystal's structure and ground state.", "The gap in r²SCAN+rVV10 is typically 20 to 30% too narrow, by our tests."], "values": {"refractive_index_at_long_wavelengths": 2.3, "electronic_permittivity": 5.27, "refractive_index_at_589_nm": 2.42, "refractive_index_at_589_nm_by_polarisation": {"across c": 2.43, "along c": 2.39}, "birefringence_at_long_wavelengths": 0.027, "birefringence_at_589_nm": 0.04, "abbe_number": 13, "onset_of_direct_absorption_at_1_per_μm_eV": 3.42, "onset_above_band_gap_eV": 0.41, "onset_of_direct_absorption_at_10_per_μm_eV": 3.55, "direct_absorption_at_589_nm_per_μm": 0, "efficiency_of_an_ideal_solar_cell_0.5_μm_thick_by_direct_absorption_percent": 1.3}, "structure": {"cell": {"a": 4.104, "c": 34.083}, "sites": [["La", "6c", 0, 0, 0.1163], ["H", "6c", 0, 0, 0.1876], ["H", "6c", 0, 0, 0.4552], ["I", "6c", 0, 0, 0.2827]], "relaxed_in": "r²SCAN+rVV10", "starting_structure": "a calculated one, made by putting other elements into a structure from the Materials Project or the Crystallography Open Database and relaxing it with the learned potential PET-OMat"}, "ground_state": {"method": "r²SCAN+rVV10", "program": "dft", "energy_above_hull_meV_per_atom": 0, "magnetic_order": "none"}, "notes_on_the_results": {"notes": ["Every transition is moved up by 0.45 eV, which makes the least direct gap 3.42 eV, as in HSE06. The band gap in HSE06 is 3.02 eV, and without phonons nothing is absorbed between the two.", "The transition across r²SCAN+rVV10's least direct gap, at a point near k = (0.03, 0.03, 0), is weak: its Kane energy 2|p|²/m is 0.29 eV, as a mean over polarisations (0.19 across c and 0.48 along c). The first transition at that point whose mean Kane energy is 1 eV or more lies 0.20 eV higher.", "The polarisations' onsets lie close together: their spread, from where one reaches 1 per μm to where all do, is 0.02 eV.", "Up to 10 eV, the mean ε₂, smoothed by 0.1 eV, has peaks of 7.2 at 5.0 eV, 7.5 at 6.7 eV, 7.5 at 7.3 eV and 4.0 at 9.4 eV.", "Sunlight (AM1.5G) offers 1.8 mA/cm² above the band gap of 3.02 eV, of which a film 500 nm thick on a mirror, with no reflection at its front, absorbs 0.5 by direct transitions. With only the radiative loss of a perfect absorber with that gap, a film's efficiency would be 1.3%. With so indirect a gap a real film also absorbs with a phonon's help, as silicon does, and could be far more efficient."]}, "run_times": {"this_property": ["HSE06 single point with band energies (8 atoms, 64 k-points, bands at 5 k-points): 16 s on 16 vCPUs (Intel Xeon).", "r²SCAN+rVV10 single point with independent-particle optics (8 atoms, 98 k-points, 87 bands, k·p interpolation between the k-points): 32 s on 4 vCPUs (Intel Xeon).", "r²SCAN+rVV10 single point with independent-particle optics (8 atoms, 98 k-points, 1 k-point for the optics, 40 empty bands): 10 s on 4 vCPUs (AMD EPYC).", "Together these used 7.1 vCPU-minutes."]}}